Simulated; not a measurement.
{"formula": "HgO", "space_group": "P3_221", "property": "second-order optical susceptibility", "method": {"name": "r²SCAN perturbation theory to third order, for the electrons at low frequency with the ions held, on the structure from r²SCAN+rVV10", "program": "The DFT code, with our own scripts for the figures over directions", "known_error": "In our tests on 17 crystals with gaps over 1.5 eV in r²SCAN, a main entry was typically 15% from the one measured with infrared light and at worst 3 times it, in NaNO₂, and small entries were far rougher."}, "notes": ["The response has local fields but no excitons, and keeps r²SCAN's own gap, which is about 1.6 eV on its k-mesh, though a mesh can miss the band edges.", "d is half of χ⁽²⁾, in Voigt's notation with x along a and z along c. Symmetry, and Kleinman's at low frequency, gives the entries that aren't listed, and all change sign in the inverted crystal.", "A powder's d is Kurtz and Perry's root mean square over orientations, which ignores phase matching. The largest d is a size, without its sign.", "The tests that give the known error had no compound of Hg.", "The values leave out spin–orbit coupling.", "The remaining notes are on the crystal's structure and ground state.", "The gap in r²SCAN+rVV10 is typically 20 to 30% too narrow, by our tests."], "structure": {"cell": {"a": 3.567, "c": 8.732}, "sites": [["Hg", "3a", 0.2426, 0, "2/3"], ["O", "3b", 0.537, 0, "1/6"]], "relaxed_in": "r²SCAN+rVV10", "starting_structure": "a calculated one from the Materials Project"}, "values": {"powder_d_pm_per_V": 9.26, "largest_d_with_pump_and_harmonic_polarised_alike_pm_per_V": 13.4, "light_polarised_for_that_d": "along a", "d_pm_per_V": {"d11": -13.4}, "refractive_indices_for_light_polarised": {"across c": 2.302, "along c": 2.559}, "miller_ratio_pm_per_V": 0.088}, "measured": ["Measured on HgO (montroydite, Pnma): refractive index 2.5 (at 589 nm).", "Measured on HgO (phase not stated): refractive index 2.37 (at 589 nm, lower of two listed values).", "Measured on HgO (yellow, Pnma): refractive index 2.37.", "Measured on HgO (montroydite, orthorhombic, Pnma): refractive index 2.5 (at 589 nm, single value).", "Measured on HgO (Pnma): refractive index 2.5 (293 K)."], "ground_state": {"method": "r²SCAN+rVV10", "program": "dft", "energy_above_hull_meV_per_atom": 0, "magnetic_order": "none"}, "notes_on_the_results": {"notes": ["Miller's ratio is the powder's d over the cube of the mean linear susceptibility. The run bounds its own numerical error at 0.03 pm/V in an entry of d."]}, "run_times": {"this_property": ["r²SCAN DFPT Raman tensors and χ⁽²⁾ with their ground state (6 atoms, 147 k-points, 400-point k-mesh for the field's response in a reduced basis): 5.9 min on 16 vCPUs (AMD EPYC)."]}}